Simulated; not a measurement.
{"formula": "Ba3Sr4O7", "space_group": "Immm", "property": "self-trapping of a carrier as a small polaron", "of": {"carrier": "electron"}, "method": {"name": "r²SCAN supercell at one k-point, searched from several distortions in PBEsol, with the carrier's self-interaction avoided by taking its energy from an orbital of the distorted, neutral cell and its forces from a run with a twentieth of it", "program": "VASP 6.6.1, with our DFT code for the permittivities", "known_error": "In 34 cases in oxides and halides, of which only three were free holes, it agreed with measurement on whether a carrier traps itself."}, "notes": ["A starting distortion around a single atom was calculated for Ba and Sr, and for no other element.", "Only a few of the crystal's bonds and sites were distorted, so a trap elsewhere isn't ruled out.", "The remaining notes are on the crystal's structure and ground state.", "The gap in r²SCAN is typically 20 to 30% too narrow, by our tests."], "values": {"trapping_energy_eV": 0.0}, "structure": {"cell": {"a": 3.763, "b": 5.336, "c": 26.466}, "sites": [["Ba", "2a", 0, 0, 0], ["Ba", "4i", 0, 0, 0.1451], ["Sr", "4i", 0, 0, 0.2852], ["Sr", "4i", 0, 0, 0.4282], ["O", "2d", 0.5, 0, 0.5], ["O", "4j", 0.5, 0, 0.0735], ["O", "4j", 0.5, 0, 0.2221], ["O", "4j", 0.5, 0, 0.3597]], "relaxed_in": "r²SCAN", "starting_structure": "a calculated one from the Materials Project"}, "ground_state": {"method": "r²SCAN", "program": "our DFT code", "energy_above_hull_meV_per_atom": 36, "magnetic_order": "none"}, "notes_on_the_results": {"notes": ["The supercell has 84 atoms, and its images lie 11.3 Å apart. In that cell, at one mean-value k-point, away from Γ, VASP relaxed five starting distortions with PBEsol, in which none bound the electron, and then the likeliest of them with r²SCAN. In r²SCAN, at that k-point, the undistorted cell's lowest empty orbital is 58% on Ba and 42% on Sr, counting only what lies within spheres about the atoms, which would miss much of it if it is s-like.", "No self-trapped electron was found. From the likeliest starting structure it spread too far to count as localised in both functionals, even when the forces that it exerts on the atoms were artificially increased. So the trapping energy is given as 0. A large polaron, wider than the cell, isn't ruled out."]}, "run_times": {"this_property": ["Our DFT code, r²SCAN single point (14 atoms, 48 k-points): 7 s on 4 vCPUs (Intel Xeon 6975P-C).", "Our DFT code, r²SCAN DFPT Γ-point phonons, permittivity and Born charges with their ground state (14 atoms, 49 k-points, further k-points of its own for the field's response): 91 s on 4 vCPUs (Intel Xeon 6975P-C).", "pydefect, finite-size charge corrections: 3 s on 4 vCPUs (Intel Xeon)."]}}